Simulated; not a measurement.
{"formula": "Ga2Al2GeO8", "space_group": "C2/m", "property": "phonon spectrum", "method": {"name": "harmonic phonons by finite displacements in r²SCAN", "program": "The DFT code for the forces and phonopy 4.13 for the interpolation, with our own scripts for the force constants and sums", "known_error": "In our tests of r²SCAN on insulators without moments, the highest optical frequency at Γ, without any longitudinal shift, was typically 1.3% from the measured one (91 crystals) and the entropy at 298 K 1.2% (62), with nine in ten within about 6 and 4%, but one soft polar mode was 30% too low."}, "notes": ["The force constants are from frozen waves at 12 distinct wavevectors, on a superlattice that is at least 14 Å across.", "The LO–TO splitting is from Born charges and ε∞ found by perturbation theory with r²SCAN.", "The optical frequencies at Γ are without the shift of the longitudinal modes.", "The sums over the modes are given whether or not the crystal survives to each temperature, and leave out anharmonicity and thermal expansion.", "An instability between the calculated wavevectors could be missed, as could a weak one to a uniform strain.", "The Debye temperature is that of a Debye spectrum with the same mean frequency, and can lie far from the usual one, which rests on the sound waves.", "The dispersion's lines are in the reciprocal axes of the conventional cell, and run from Γ up to the wave that doubles the primitive cell. A point with * is interpolated, which is least sure for the lowest branches, and can make a real mode imaginary. At ζ = 0 the longitudinal modes have their shift for that direction.", "Wavevectors q are in the reciprocal axes of the conventional cell.", "The remaining notes are on the crystal's structure and ground state.", "The gap in r²SCAN is typically 20 to 30% too narrow, by our tests."], "caution": "The crystal's structure or ground state is in some doubt; see the notes after the results.", "structure": {"cell": {"a": 12.064, "b": 2.965, "c": 9.266, "beta": 124.79}, "sites": [["Ga", "4i", 0.237, 0, 0.6386], ["Al", "4i", 0.4648, 0, 0.285], ["Ge", "2a", 0, 0, 0], ["O", "4i", 0.1021, 0, 0.6945], ["O", "4i", 0.1658, 0, 0.2123], ["O", "4i", 0.3583, 0, 0.5413], ["O", "4i", 0.4462, 0, 0.0819]], "relaxed_in": "r²SCAN", "starting_structure": "a calculated one from the Open Quantum Materials Database"}, "values": {"has_imaginary_modes": false, "highest_frequency_cm-1": 908, "optical_frequencies_at_gamma_cm-1": [158, 158, 169, 171, 172, 191, 206, 243, 255, 266, 292, 315, 343, 352, 355, 376, 379, 399, 410, 414, 473, 473, 505, 525, 560, 576, 643, 646, 706, 716, 754, 791, 797, 812, 814, 888], "highest_longitudinal_frequency_at_gamma_cm-1": 908, "frequencies_at_zone_boundary_cm-1": {"q = (1, 0, 1/2)": [74, 98, 128, 149, 152, 160, 169, 188, 191, 197, 207, 230, 295, 313, 322, 337, 356, 374, 377, 379, 410, 410, 412, 456, 487, 505, 560, 562, 577, 658, 663, 695, 743, 771, 812, 812, 814, 854, 896], "q = (1, 0, 0)": [82, 111, 116, 131, 138, 158, 179, 197, 205, 221, 227, 238, 266, 286, 339, 340, 349, 349, 380, 385, 409, 410, 418, 477, 482, 506, 541, 556, 580, 679, 683, 722, 737, 756, 766, 812, 814, 873, 894], "q = (0, 0, 1/2)": [85, 88, 95, 95, 160, 175, 182, 197, 198, 199, 208, 225, 275, 313, 325, 335, 345, 371, 380, 409, 412, 412, 425, 465, 487, 504, 509, 555, 580, 671, 693, 709, 749, 774, 786, 812, 814, 873, 886], "q = (1/2, 1/2, 0)": [162, 166, 173, 173, 175, 227, 248, 267, 270, 284, 288, 298, 305, 313, 353, 373, 380, 381, 401, 405, 430, 440, 475, 499, 502, 564, 586, 643, 643, 652, 674, 716, 732, 745, 752, 754, 800, 809, 826], "q = (1/2, 1/2, 1/2)": [165, 170, 171, 175, 175, 228, 252, 255, 266, 280, 296, 303, 310, 313, 349, 354, 383, 384, 416, 418, 422, 450, 451, 494, 503, 571, 584, 640, 643, 652, 673, 720, 736, 742, 754, 754, 795, 811, 825]}, "dispersion_cm-1": {"(ζ, 0, 0)": {"ζ = 0": [0, 0, 0, 158, 158, 169, 172, 175, 191, 206, 243, 266, 276, 292, 317, 343, 355, 375, 376, 379, 406, 410, 414, 473, 475, 525, 528, 560, 576, 646, 706, 709, 745, 791, 793, 812, 814, 849, 888], "ζ = 1/2*": [64, 70, 108, 130, 139, 157, 170, 186, 203, 205, 242, 252, 280, 307, 316, 340, 347, 363, 377, 382, 407, 411, 416, 474, 484, 511, 536, 556, 579, 660, 696, 716, 746, 765, 782, 812, 814, 865, 892], "ζ = 1": [82, 111, 116, 131, 138, 158, 179, 197, 205, 221, 227, 238, 266, 286, 339, 340, 349, 349, 380, 385, 409, 410, 418, 477, 482, 506, 541, 556, 580, 679, 683, 722, 737, 756, 766, 812, 814, 873, 894]}, "(0, ζ, 0)": {"ζ = 0": [0, 0, 0, 158, 163, 169, 171, 172, 191, 210, 243, 255, 267, 292, 315, 347, 352, 355, 376, 379, 399, 410, 473, 473, 505, 525, 535, 560, 633, 643, 646, 706, 716, 754, 791, 797, 812, 888, 908], "ζ = 1/2*": [158, 165, 171, 174, 176, 225, 251, 260, 271, 283, 287, 306, 315, 318, 344, 358, 373, 382, 405, 413, 433, 441, 471, 501, 502, 568, 587, 642, 643, 650, 672, 715, 735, 743, 753, 755, 801, 808, 826], "ζ = 1": [82, 111, 116, 131, 138, 158, 179, 197, 205, 221, 227, 238, 266, 286, 339, 340, 349, 349, 380, 385, 409, 410, 418, 477, 482, 506, 541, 556, 580, 679, 683, 722, 737, 756, 766, 812, 814, 873, 894]}, "(0, 0, ζ)": {"ζ = 0": [0, 0, 0, 158, 158, 169, 171, 172, 191, 206, 243, 259, 267, 292, 343, 349, 355, 376, 379, 389, 399, 410, 414, 473, 478, 508, 525, 560, 576, 646, 706, 706, 746, 782, 791, 812, 814, 867, 888], "ζ = 1/4*": [45, 46, 92, 128, 136, 176, 182, 188, 193, 204, 226, 247, 270, 302, 335, 344, 352, 364, 378, 404, 409, 414, 415, 467, 484, 504, 519, 557, 578, 656, 702, 708, 749, 775, 789, 812, 814, 870, 887], "ζ = 1/2": [85, 88, 95, 95, 160, 175, 182, 197, 198, 199, 208, 225, 275, 313, 325, 335, 345, 371, 380, 409, 412, 412, 425, 465, 487, 504, 509, 555, 580, 671, 693, 709, 749, 774, 786, 812, 814, 873, 886]}}, "density_of_states": {"bin_width_cm-1": 50, "percent_of_modes": [0, 1, 4, 10, 8, 10, 8, 9, 8, 6, 4, 3, 4, 6, 6, 5, 5, 3, 0]}, "mean_frequency_cm-1": 446, "mean_frequency_by_element_cm-1": {"Ga": 238, "Al": 481, "Ge": 281, "O": 510}, "debye_temperature_of_the_mean_frequency_K": 856, "widest_gap_cm-1": 0, "zero_point_energy_meV_per_atom": 83.0, "vibrational_free_energy_meV_per_atom": {"50 K": 83, "100 K": 82, "200 K": 77, "298 K": 65, "600 K": -3, "1000 K": -147}, "vibrational_entropy_J_per_K_mol_atoms": {"50 K": 0.4, "100 K": 2.4, "200 K": 8.4, "298 K": 14.3, "600 K": 28.3, "1000 K": 40.2}, "isochoric_heat_capacity_J_per_K_mol_atoms": {"50 K": 1.2, "100 K": 5.2, "200 K": 12.5, "298 K": 17.0, "600 K": 22.3, "1000 K": 23.9}, "isochoric_specific_heat_at_298_K_J_per_g_K": 0.561, "mean_on_site_force_constant_N_per_m": {"Ga": 291, "Al": 448, "Ge": 429, "O": 287}, "rms_displacement_along_one_axis_at_298_K_Å": {"Ga": 0.06, "Al": 0.059, "Ge": 0.056, "O": 0.069}, "rms_displacement_along_one_axis_at_0_K_Å": {"Ga": 0.035, "Al": 0.042, "Ge": 0.033, "O": 0.051}, "rms_displacement_by_axis_at_298_K_Å": {"Ga": {"a": 0.065, "b": 0.052, "c": 0.064}, "Al": {"a": 0.061, "b": 0.056, "c": 0.059}, "Ge": {"a": 0.065, "b": 0.051, "c": 0.057}, "O": {"a": 0.074, "b": 0.062, "c": 0.073}}}, "ground_state": {"method": "r²SCAN", "program": "dft", "energy_above_hull_meV_per_atom": 23, "magnetic_order": "none"}, "notes_on_the_results": {"notes": ["The zone's boundary is listed only where a wave doubles the cell. The softest mode there has 46% of its kinetic energy on Ga, 25% on O and 21% on Ge.", "The spectrum has no gap wider than 6 cm⁻¹.", "The remaining notes are on the crystal's structure and ground state.", "Another structure of this formula, one from OQMD in space group C2/m too but with its atoms arranged differently, lies 18 meV per atom below the crystal."]}, "run_times": {"this_property": ["r²SCAN single point, 29 runs (13 atoms, 96 k-points): 16 to 31 s each on 4 vCPUs (Intel Xeon), summing to 12 min.", "r²SCAN single point, 174 runs: from 5 s (26 atoms, 48 k-points) to 81 s (78 atoms, 16 k-points) on 16 vCPUs, summing to 63 min.", "r²SCAN DFPT permittivity and Born charges with their ground state (13 atoms, 81 k-points, further k-points of its own for the field's response): 8 s on 16 vCPUs (AMD EPYC).", "phonopy, phonon spectrum and thermal properties from given force constants (13 atoms): 7 s on 4 vCPUs (AMD EPYC).", "phonopy, phonon density of states from given force constants (13 atoms): 4 s on 4 vCPUs (AMD EPYC).", "phonopy, phonon dispersion from given force constants (13 atoms): 2 s on 4 vCPUs (AMD EPYC).", "Together these used 18 vCPU-hours."]}}